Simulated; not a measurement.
{"formula": "C11H19N3O6", "space_group": "P-1", "property": "electric field gradients and quadrupole couplings", "method": {"name": "r²SCAN+rVV10", "program": "dft", "known_error": "In our tests on 74 crystals, 83 quadrupole couplings of various elements lay typically 10% from the measured ones, and within 25% four times in five, though small ones can be far off."}, "notes": ["The gradients are for atoms at rest. Vzz is the tensor's principal value of largest size. A coupling is the size of eQVzz/h, for the isotope's tabulated quadrupole moment Q (Stone, IAEA, INDC(NDS)-0833, 2021). A site's number counts its element's sites in the structure's order.", "Our tests had no ²H, and no ¹⁴N in a molecule. Where water or a CH₃, NH₃ or NH₄ group turns, a measured coupling is an average, and can be far smaller.", "The remaining notes are on the crystal's structure and ground state.", "In a crystal of molecules, the gap in r²SCAN+rVV10 was typically 35 to 45% narrower than by G₀W₀ in our tests."], "caution": "Some of these results are doubtful; see the notes after them.", "structure": {"cell": {"a": 6.95, "b": 9.78, "c": 11.193, "alpha": 63.41, "beta": 77.47, "gamma": 71.13}, "sites": [["C", "2i", 0.0052, 0.2654, 0.2245], ["C", "2i", 0.0176, 0.707, 0.2015], ["C", "2i", 0.0928, 0.1803, 0.3462], ["C", "2i", 0.1348, 0.2778, 0.108], ["C", "2i", 0.2023, 0.5804, 0.1853], ["C", "2i", 0.2179, 0.6498, 0.7839], ["C", "2i", 0.2406, 0.8468, 0.2161], ["C", "2i", 0.302, 0.1146, 0.3463], ["C", "2i", 0.3534, 0.9385, 0.781], ["C", "2i", 0.4183, 0.1351, 0.224], ["C", "2i", 0.4263, 0.724, 0.1946], ["H", "2i", -0.0021, 0.1661, 0.4395], ["H", "2i", 0.0251, 0.1965, 0.8952], ["H", "2i", 0.0635, 0.1366, 0.7041], ["H", "2i", 0.0713, 0.3451, 0.0115], ["H", "2i", 0.1102, 0.3444, 0.7456], ["H", "2i", 0.101, 0.6871, 0.3792], ["H", "2i", 0.1749, 0.5312, 0.1225], ["H", "2i", 0.1937, 0.9457, 0.1216], ["H", "2i", 0.2185, 0.5934, 0.5796], ["H", "2i", 0.2451, 0.485, 0.2826], ["H", "2i", 0.2513, 0.458, 0.5315], ["H", "2i", 0.2742, 0.8902, 0.2815], ["H", "2i", 0.3455, 0.7381, 0.0222], ["H", "2i", 0.3729, 0.0481, 0.4398], ["H", "2i", 0.3777, 0.1873, 0.5751], ["H", "2i", 0.4516, 0.2201, 0.8643], ["H", "2i", 0.4792, 0.6305, 0.2898], ["H", "2i", 0.5057, 0.5602, 0.1081], ["H", "2i", 0.4904, 0.7053, 0.5392], ["O", "2i", 0.1569, 0.5587, 0.5303], ["O", "2i", 0.2528, 0.9157, 0.892], ["O", "2i", 0.2877, 0.5859, 0.8963], ["O", "2i", 0.2781, 0.024, 0.6685], ["O", "2i", 0.3197, 0.6424, 0.6776], ["O", "2i", 0.4218, 0.2842, 0.5437], ["N", "2i", 0.0657, 0.7759, 0.2822], ["N", "2i", 0.3354, 0.2148, 0.1064], ["N", "2i", 0.3778, 0.6499, 0.1183]], "relaxed_in": "r²SCAN+rVV10", "starting_structure": "a measured one from the Crystallography Open Database"}, "values": {"sites": {"C1": {"Vzz_1e21_V_per_m2": 2.89, "asymmetry": 0.28}, "C2": {"Vzz_1e21_V_per_m2": 3.34, "asymmetry": 0.34}, "C3": {"Vzz_1e21_V_per_m2": 3.95, "asymmetry": 0.06}, "C4": {"Vzz_1e21_V_per_m2": 3.26, "asymmetry": 0.49}, "C5": {"Vzz_1e21_V_per_m2": 3.29, "asymmetry": 0.42}, "C6": {"Vzz_1e21_V_per_m2": 3.6, "asymmetry": 0.2}, "C7": {"Vzz_1e21_V_per_m2": 3.38, "asymmetry": 0.35}, "C8": {"Vzz_1e21_V_per_m2": 3.38, "asymmetry": 0.09}, "C9": {"Vzz_1e21_V_per_m2": 3.68, "asymmetry": 0.23}, "C10": {"Vzz_1e21_V_per_m2": 2.78, "asymmetry": 0.49}, "C11": {"Vzz_1e21_V_per_m2": 3.33, "asymmetry": 0.38}, "H1": {"Vzz_1e21_V_per_m2": 2.88, "asymmetry": 0.02, "isotope": "2H", "quadrupole_coupling_size_MHz": 0.199, "highest_NQR_line_MHz": 0.15}, "H2": {"Vzz_1e21_V_per_m2": 2.63, "asymmetry": 0.06, "isotope": "2H", "quadrupole_coupling_size_MHz": 0.182, "highest_NQR_line_MHz": 0.139}, "H3": {"Vzz_1e21_V_per_m2": 1.84, "asymmetry": 0.07, "isotope": "2H", "quadrupole_coupling_size_MHz": 0.127, "highest_NQR_line_MHz": 0.098}, "H4": {"Vzz_1e21_V_per_m2": 2.87, "asymmetry": 0.05, "isotope": "2H", "quadrupole_coupling_size_MHz": 0.198, "highest_NQR_line_MHz": 0.151}, "H5": {"Vzz_1e21_V_per_m2": 2.71, "asymmetry": 0.08, "isotope": "2H", "quadrupole_coupling_size_MHz": 0.187, "highest_NQR_line_MHz": 0.144}, "H6": {"Vzz_1e21_V_per_m2": 1.78, "asymmetry": 0.05, "isotope": "2H", "quadrupole_coupling_size_MHz": 0.123, "highest_NQR_line_MHz": 0.094}, "H7": {"Vzz_1e21_V_per_m2": 2.69, "asymmetry": 0.05, "isotope": "2H", "quadrupole_coupling_size_MHz": 0.186, "highest_NQR_line_MHz": 0.142}, "H8": {"Vzz_1e21_V_per_m2": 2.66, "asymmetry": 0.06, "isotope": "2H", "quadrupole_coupling_size_MHz": 0.184, "highest_NQR_line_MHz": 0.141}, "H9": {"Vzz_1e21_V_per_m2": 3.27, "asymmetry": 0.12, "isotope": "2H", "quadrupole_coupling_size_MHz": 0.226, "highest_NQR_line_MHz": 0.176}, "H10": {"Vzz_1e21_V_per_m2": 2.63, "asymmetry": 0.04, "isotope": "2H", "quadrupole_coupling_size_MHz": 0.182, "highest_NQR_line_MHz": 0.139}, "H11": {"Vzz_1e21_V_per_m2": 3.09, "asymmetry": 0.1, "isotope": "2H", "quadrupole_coupling_size_MHz": 0.214, "highest_NQR_line_MHz": 0.166}, "H12": {"Vzz_1e21_V_per_m2": 2.7, "asymmetry": 0.08, "isotope": "2H", "quadrupole_coupling_size_MHz": 0.187, "highest_NQR_line_MHz": 0.144}, "H13": {"Vzz_1e21_V_per_m2": 2.21, "asymmetry": 0.02, "isotope": "2H", "quadrupole_coupling_size_MHz": 0.153, "highest_NQR_line_MHz": 0.115}, "H14": {"Vzz_1e21_V_per_m2": 2.87, "asymmetry": 0.02, "isotope": "2H", "quadrupole_coupling_size_MHz": 0.198, "highest_NQR_line_MHz": 0.15}, "H15": {"Vzz_1e21_V_per_m2": 3.46, "asymmetry": 0.12, "isotope": "2H", "quadrupole_coupling_size_MHz": 0.239, "highest_NQR_line_MHz": 0.187}, "H16": {"Vzz_1e21_V_per_m2": 2.71, "asymmetry": 0.04, "isotope": "2H", "quadrupole_coupling_size_MHz": 0.187, "highest_NQR_line_MHz": 0.143}, "H17": {"Vzz_1e21_V_per_m2": 2.67, "asymmetry": 0.03, "isotope": "2H", "quadrupole_coupling_size_MHz": 0.185, "highest_NQR_line_MHz": 0.14}, "H18": {"Vzz_1e21_V_per_m2": 1.97, "asymmetry": 0.07, "isotope": "2H", "quadrupole_coupling_size_MHz": 0.136, "highest_NQR_line_MHz": 0.104}, "H19": {"Vzz_1e21_V_per_m2": 3.58, "asymmetry": 0.12, "isotope": "2H", "quadrupole_coupling_size_MHz": 0.247, "highest_NQR_line_MHz": 0.193}, "O1": {"Vzz_1e21_V_per_m2": -12.1, "asymmetry": 0.87, "isotope": "17O", "quadrupole_coupling_size_MHz": 7.46, "highest_NQR_line_MHz": 2.02}, "O2": {"Vzz_1e21_V_per_m2": -13.3, "asymmetry": 0.36, "isotope": "17O", "quadrupole_coupling_size_MHz": 8.26, "highest_NQR_line_MHz": 2.42}, "O3": {"Vzz_1e21_V_per_m2": -12.7, "asymmetry": 0.45, "isotope": "17O", "quadrupole_coupling_size_MHz": 7.88, "highest_NQR_line_MHz": 2.28}, "O4": {"Vzz_1e21_V_per_m2": -11.8, "asymmetry": 0.66, "isotope": "17O", "quadrupole_coupling_size_MHz": 7.33, "highest_NQR_line_MHz": 2.05}, "O5": {"Vzz_1e21_V_per_m2": -13.3, "asymmetry": 0.58, "isotope": "17O", "quadrupole_coupling_size_MHz": 8.23, "highest_NQR_line_MHz": 2.33}, "O6": {"Vzz_1e21_V_per_m2": -13.1, "asymmetry": 0.81, "isotope": "17O", "quadrupole_coupling_size_MHz": 8.09, "highest_NQR_line_MHz": 2.21}, "N1": {"Vzz_1e21_V_per_m2": -3.62, "asymmetry": 0.85, "Vzz_axis": "at 36° to the line to its nearest atom, an H", "isotope": "14N", "quadrupole_coupling_size_MHz": 1.79, "highest_NQR_line_MHz": 1.72}, "N2": {"Vzz_1e21_V_per_m2": -10.1, "asymmetry": 0.34, "Vzz_axis": "at 59° to its shortest bond (to C)", "isotope": "14N", "quadrupole_coupling_size_MHz": 4.99, "highest_NQR_line_MHz": 4.17}, "N3": {"Vzz_1e21_V_per_m2": -3.39, "asymmetry": 0.91, "Vzz_axis": "at 38° to the line to its nearest atom, an H", "isotope": "14N", "quadrupole_coupling_size_MHz": 1.68, "highest_NQR_line_MHz": 1.64}}}, "ground_state": {"method": "r²SCAN+rVV10", "program": "dft", "energy_above_hull_meV_per_atom": 133, "magnetic_order": "none"}, "notes_on_the_results": {"notes": ["By Löwdin's projections, N1's p orbital along the axis of Vzz holds 1.45 electrons, and the two across it 1.26 each on average; N2's p orbital along the axis of Vzz holds 1.62 electrons, and the two across it 1.14 each on average; N3's p orbital along the axis of Vzz holds 1.44 electrons, and the two across it 1.26 each on average. These counts move charge from anions to cations, so they compare only between sites with like neighbours, and to about 0.03 electron. In our tests such counts followed large changes of a gradient, but not always those of about 10%.", "Where the asymmetry is near 1, Vzz's sign and axis say little."]}, "run_times": {"this_property": ["r²SCAN+rVV10 single point with electric field gradients (78 atoms, 72 k-points): 44 s on 16 vCPUs (Intel Xeon).", "r²SCAN+rVV10 single point (78 atoms, 72 k-points): 45 s on 16 vCPUs (Intel Xeon).", "Together these used 24 vCPU-minutes."]}}